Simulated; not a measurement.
{"material": "amorphous HfSiO₄", "defect": "Gd in place of Hf", "method": "These results are calculated by density functional theory, in the hybrid HSE06 unless a key names another functional. The film is modelled by 6 periodic cells, with no surface, which were chosen from 8 for a low energy, a wide gap and few dangling bonds. First the learned potential PET-MAD-S 1.6 quenched them from the melt at about 70 K/ps, with springs to keep hot anions from pairing. r²SCAN then aged each by keeping whichever of over 100 local disturbances lowered it, and r²SCAN+rVV10 relaxed it to zero stress. Plain r²SCAN then relaxed its atoms once more. Each site is a random Hf atom of a cell. The film only relaxes about the defect, and isn't melted or annealed with it, so an impurity that was there during growth may be bonded otherwise. Our plane-wave PAW DFT code relaxed each charge at fixed volume and spin, first in r²SCAN (500 eV) from distorted starts and from the neighbouring charges' structures, and then in HSE06 (450 eV) from the best of those, at Γ. Spin–orbit coupling and zero-point motion are left out. Charged cells have Kumagai and Oba's correction, and vertical levels that of Gake et al., both in our own code, with the film's dielectric constants from perturbation theory in r²SCAN, at Γ in one to three of its cells.", "known_error": "In our tests, mostly on vacancies, H and main-group guests in oxides and nitrides, a site's thermodynamic level in HSE06 moved by 0.05 eV in VASP at the same structures (root mean square), by 0.2 in a cell four times as large, and by 0.2 with 60% more starts, which moved a mean of six sites by 0.1. Most hardly moved, and a few by 1 eV or more. Those starts moved HSE06's vertical levels by 0.4 eV, and formation energies in both HSE06 and r²SCAN by 0.2, apart from two sites in Si₃N₄. Where we compared them, HSE06's gaps of such cells lay from about 1.5 eV under measured ones (SiO₂ and AlN) to about 1 over (Nb₂O₅), so whether a level near an edge is in a real film's gap isn't settled.", "check_against_measurements": "In HSE06, eleven vertical levels in amorphous oxides were 0.9 eV from measured absorption, photoemission and detrapping energies (root mean square), which misses our bar of 0.6, though an absorption also has the attraction that these leave out. The error in a change was 1.2 eV, against 2.1 for predicting none. HSE06's thermodynamic levels in two silicate glasses failed against redox potentials in melts: under 80% of pairs were in order, and changes were worse than predicting none. A melt compensates each charge and these cells don't, and the errors follow the defect's charge, by about 1 eV for each unit.", "warnings": ["Where a relaxed state has an unpaired hole on the film's anions, its spin was only tried parallel to the 4f shell's."], "definitions": "A level is the Fermi level at which two relaxed charges are equal in energy, whatever barrier lies between them. A vertical level keeps the atoms of its first charge, and has no attraction between electron and hole. Each method's edges are its own highest filled and lowest empty levels of the same cell with nothing added. They can be tail states, and they and the film's own traps can lie on the miscoordinated atoms that a fast quench leaves. U is the level at which a charge gains an electron less that at which it loses one. It is given only at sites where every carrier is on or beside the defect, and the spin on the Gd changes in both steps with no bond between anions made or broken, so its mean needn't be the difference of the mean levels. A carrier counts as spread if under about half of it lies in a sphere of 15 atoms' volume. So small a cell can't hold a shallow, hydrogen-like state. A state with no unpaired electron is spin-restricted. Each method has its own state of each charge, which is the lowest that it found, except that one with a spread carrier has to be 0.7 eV lower to count, and one with a carrier trapped elsewhere 0.5 eV. Charges that weren't tried can be lower, as the film itself can trap further carriers. A bond is any contact within 0.45 Å of the covalent radii's sum that no third atom bridges at over 80°. Formation energies have the Fermi level at the method's own valence edge, and exchange atoms with hcp Gd and hcp Hf. They leave out what the glass itself gained, where undoing the defect shows a gain. If the Gd held all the change, its formal valence would be the charge plus 4. An atom's spin or share is that in its Voronoi cell.", "charges_tried": ["0", "−1"], "site": "5 of 6", "place_angstrom": [0.06, 0.48, 0.44], "bonds_of_the_Hf_that_was_there_in_r2scan": "O at 1.94, O at 2.06, O at 2.06, O at 2.07, O at 2.09, O at 2.39 Å", "the_host_cells_atoms_by_number_of_bonds_in_r2scan": {"Hf": {"5": 5, "6": 9, "7": 4}, "O": {"2": 40, "3": 29, "4": 3}, "Si": {"4": 18}}, "structure_before_relaxing_made_from_the_r2scan_host": {"lattice_angstrom": [[11.917, 0.089, -0.048], [0.1, 10.959, -0.023], [-0.044, -0.022, 11.707]], "positions_angstrom": {"Hf1": [8.77, 1.28, 11.3], "Hf2": [3.52, 7.93, 1.06], "Hf3": [5.63, 10.28, 0.23], "Hf4": [7.26, 10.35, 9.0], "Hf5": [11.68, 1.98, 4.82], "Hf6": [3.83, 9.63, 4.35], "Hf7": [6.43, 8.06, 6.2], "Hf8": [4.87, 8.41, 9.19], "Hf9": [7.52, 6.52, 8.94], "Hf10": [10.15, 3.34, 2.2], "Hf11": [7.11, 8.44, 2.9], "Hf12": [7.24, 3.29, 9.19], "Hf13": [11.33, 5.19, 5.19], "Hf14": [0.29, 3.2, 10.49], "Hf15": [1.76, 10.79, 9.39], "Hf16": [8.92, 8.49, 11.28], "Hf17": [10.35, 4.05, 7.98], "O18": [3.36, 3.97, 8.41], "O19": [3.06, 6.53, 9.05], "O20": [10.43, 0.71, 10.25], "O21": [10.52, 1.32, 3.08], "O22": [12.01, 10.23, 8.63], "O23": [5.75, 6.94, 8.07], "O24": [9.33, 9.65, 9.22], "O25": [10.73, 4.71, 10.14], "O26": [1.11, 6.04, 4.98], "O27": [8.04, 8.33, 4.79], "O28": [8.25, 10.84, 2.82], "O29": [1.53, 7.56, 7.08], "O30": [10.36, 8.79, 5.96], "O31": [9.82, 6.41, 4.9], "O32": [5.85, 2.89, 10.71], "O33": [8.52, 4.91, 8.46], "O34": [10.9, 3.3, 6.06], "O35": [6.68, 6.6, 2.67], "O36": [0.69, 7.6, 9.62], "O37": [2.1, 0.93, 7.92], "O38": [6.04, 6.36, 5.38], "O39": [10.88, 8.17, 11.49], "O40": [10.05, 0.55, 7.5], "O41": [5.52, 9.01, 1.8], "O42": [1.62, 1.9, 5.44], "O43": [7.21, 8.32, 9.88], "O44": [6.12, 0.85, 1.35], "O45": [4.07, 4.96, 10.86], "O46": [11.17, 2.48, 0.46], "O47": [8.79, 6.39, 10.75], "O48": [5.72, 9.12, 4.58], "O49": [7.51, 0.25, 7.24], "O50": [1.34, 0.48, 1.91], "O51": [11.59, 3.72, 3.56], "O52": [8.39, 8.41, 1.4], "O53": [8.7, 1.75, 5.4], "O54": [8.72, 2.66, 7.79], "O55": [5.89, 9.38, 7.68], "O56": [8.45, 2.06, 1.49], "O57": [3.17, 10.62, 5.87], "O58": [5.26, 4.59, 3.55], "O59": [1.71, 7.49, 0.34], "O60": [3.64, 10.64, 0.53], "O61": [10.53, 9.63, 3.43], "O62": [11.61, 11.06, 5.31], "O63": [3.98, 2.03, 6.62], "O64": [7.8, 10.4, 11.31], "O65": [11.17, 5.58, 7.12], "O66": [5.84, 3.29, 7.88], "O67": [8.3, 7.44, 7.07], "O68": [1.64, 4.57, 10.28], "O69": [4.63, 8.21, 11.17], "O70": [11.74, 2.81, 8.69], "O71": [3.7, 0.37, 3.22], "O72": [0.91, 9.76, 11.18], "O73": [3.19, 7.84, 5.03], "O74": [5.96, 4.7, 0.99], "O75": [5.39, 10.35, 9.91], "O76": [4.39, 4.5, 6.05], "O77": [10.21, 10.81, 1.0], "O78": [7.63, 1.3, 9.68], "O79": [8.87, 3.71, 3.67], "O80": [2.84, 9.01, 8.9], "O81": [6.82, 2.05, 3.62], "O82": [2.78, 9.19, 2.49], "O83": [6.51, 5.19, 10.09], "O84": [8.66, 3.46, 10.85], "O85": [9.91, 4.9, 1.0], "O86": [6.94, 3.88, 5.46], "O87": [0.75, 8.63, 4.77], "O88": [1.23, 1.33, 10.74], "O89": [4.13, 6.35, 1.94], "Si90": [8.7, 1.27, 6.96], "Si91": [7.29, 1.24, 2.34], "Si92": [7.84, 2.89, 4.58], "Si93": [0.51, 8.15, 11.15], "Si94": [2.66, 1.13, 6.41], "Si95": [5.55, 4.38, 11.16], "Si96": [5.65, 4.84, 5.11], "Si97": [10.5, 10.73, 8.84], "Si98": [9.23, 7.66, 5.71], "Si99": [9.9, 10.86, 2.62], "Si100": [9.46, 4.92, 11.15], "Si101": [11.31, 9.56, 4.89], "Si102": [1.93, 7.63, 8.61], "Si103": [4.38, 3.44, 7.26], "Si104": [5.5, 5.56, 2.29], "Si105": [2.92, 10.8, 1.99], "Si106": [3.04, 4.97, 9.63], "Si107": [1.69, 7.47, 5.45], "Gd108": [0.06, 0.48, 0.44]}}, "gap_in_hse06_ev": 5.92, "gap_in_r2scan_ev": 4.71, "levels": [{"charges": "0/−1", "above_valence_edge_in_hse06_ev": 0.88, "below_conduction_edge_in_hse06_ev": 5.04, "above_valence_edge_in_r2scan_ev": 0.2, "notes_on_hse06": ["Here a carrier lies mainly on the film's atoms beyond the defect's first neighbours at charge 0, in a trap that the film has anyway or that the defect made."]}], "states_in_hse06": [{"charge": "0", "unpaired_electrons": 8, "carriers": "some trapped elsewhere in the film", "lowest_of_the_charges_tried_at_fermi_levels": "below 0.88 eV", "formation_energy_in_r2scan_ev": 2.55, "bonds_of_the_added_Gd": "O at 2.16, O at 2.24, O at 2.28, O at 2.35, O at 2.45, O at 2.49, O at 2.66 Å", "atoms_with_most_spin": [{"atom": "Gd108", "spin": 6.98}, {"atom": "O71", "spin": 0.55, "from_the_added_atom_angstrom": 4.7, "bonds": "Si at 1.66, Hf at 2.14 Å"}, {"atom": "O57", "spin": 0.39, "from_the_added_atom_angstrom": 5.8, "bonds": "Si at 1.65, Hf at 2.00 Å"}], "other_minima": [{"uncorrected_energy_over_this_in_hse06_ev": 0.46, "unpaired_electrons": 8}], "unpaired_electrons_tried_in_either_method": [8], "starts": {"HSE06": 3, "r²SCAN": 9}, "largest_force_ev_per_angstrom": 0.047, "relaxed_positions_of_atoms_that_moved_over_0.15_angstrom": {"Hf1": [8.87, 1.4, 11.37], "Hf2": [3.08, 7.81, 0.83], "Hf4": [7.24, 10.47, 9.1], "Hf6": [4.06, 9.38, 3.92], "Hf8": [4.99, 8.41, 9.32], "Hf9": [7.68, 6.56, 9.04], "Hf14": [0.26, 2.86, 10.48], "Hf15": [1.83, 10.54, 9.23], "Hf16": [8.91, 8.67, 11.34], "O18": [3.45, 3.56, 8.47], "O19": [2.68, 6.01, 8.68], "O23": [5.86, 6.96, 8.19], "O25": [10.83, 4.58, 10.12], "O28": [8.13, 10.91, 2.92], "O29": [1.58, 7.63, 6.85], "O32": [5.77, 3.05, 10.69], "O35": [6.48, 6.73, 2.7], "O36": [0.64, 7.47, 9.38], "O37": [2.26, 0.35, 7.57], "O38": [5.82, 6.43, 5.51], "O39": [11.0, 8.61, 11.32], "O41": [5.51, 9.31, 2.13], "O43": [7.21, 8.34, 10.04], "O45": [4.07, 5.16, 10.65], "O46": [10.97, 2.31, 0.38], "O47": [9.01, 6.46, 10.76], "O48": [5.81, 9.1, 4.72], "O49": [7.46, 0.36, 7.35], "O53": [8.58, 1.85, 5.46], "O57": [3.22, 10.67, 5.19], "O58": [5.08, 4.74, 3.58], "O59": [1.38, 7.01, 0.2], "O60": [3.74, 11.08, 0.56], "O63": [4.08, 1.82, 6.55], "O66": [5.95, 3.16, 7.83], "O68": [1.76, 4.09, 10.41], "O69": [4.51, 8.32, 11.33], "O72": [1.52, 9.33, 11.06], "O73": [3.13, 7.83, 4.7], "O74": [5.73, 4.87, 1.0], "O76": [4.38, 4.35, 6.09], "O77": [9.92, 10.75, 1.02], "O78": [7.61, 1.39, 9.81], "O80": [2.96, 8.62, 8.81], "O81": [6.79, 2.19, 3.63], "O82": [2.74, 9.29, 2.17], "O83": [6.6, 5.29, 10.18], "O85": [10.07, 4.9, 0.99], "O86": [6.94, 4.08, 5.38], "O87": [0.65, 8.51, 4.53], "O88": [1.24, 1.03, 10.5], "O89": [3.95, 6.53, 1.96], "Si93": [0.55, 7.98, 10.91], "Si94": [2.75, 1.0, 6.18], "Si95": [5.49, 4.54, 11.14], "Si102": [1.91, 7.38, 8.38], "Si103": [4.47, 3.22, 7.25], "Si104": [5.31, 5.71, 2.31], "Si105": [2.85, 10.97, 1.89], "Si106": [2.97, 4.66, 9.54], "Si107": [1.66, 7.44, 5.23], "Gd108": [0.01, -0.04, 0.34]}}, {"charge": "−1", "unpaired_electrons": 7, "carriers": "on or beside the defect", "lowest_of_the_charges_tried_at_fermi_levels": "above 0.88 eV", "formation_energy_in_r2scan_ev": 2.75, "correction_included_in_hse06_ev": 0.16, "bonds_of_the_added_Gd": "O at 2.13, O at 2.25, O at 2.25, O at 2.35, O at 2.42, O at 2.59, O at 2.81 Å", "atoms_with_most_spin": [{"atom": "Gd108", "spin": 6.98}], "unpaired_electrons_tried_in_either_method": [7], "starts": {"HSE06": 1, "r²SCAN": 10}, "largest_force_ev_per_angstrom": 0.039, "relaxed_positions_of_atoms_that_moved_over_0.15_angstrom": {"Hf2": [3.14, 7.84, 0.89], "Hf3": [5.59, 10.47, 0.3], "Hf5": [11.84, 1.92, 4.75], "Hf6": [3.84, 9.5, 4.22], "Hf13": [11.22, 5.08, 5.09], "Hf14": [0.25, 2.88, 10.49], "Hf15": [1.83, 10.59, 9.35], "O18": [3.44, 3.64, 8.44], "O19": [2.75, 6.11, 8.76], "O26": [0.98, 5.95, 4.86], "O28": [8.13, 10.96, 2.92], "O29": [1.46, 7.54, 6.9], "O35": [6.54, 6.68, 2.67], "O36": [0.65, 7.47, 9.46], "O37": [2.23, 0.69, 7.88], "O38": [5.82, 6.41, 5.49], "O39": [10.99, 8.56, 11.37], "O41": [5.68, 9.25, 1.83], "O42": [1.75, 1.77, 5.46], "O44": [6.15, 1.08, 1.3], "O45": [4.06, 5.08, 10.7], "O46": [11.01, 2.34, 0.42], "O47": [8.97, 6.45, 10.75], "O50": [1.38, 0.62, 2.05], "O51": [11.7, 3.63, 3.5], "O57": [3.23, 10.44, 5.79], "O58": [5.12, 4.71, 3.57], "O59": [1.41, 7.04, 0.29], "O60": [3.7, 11.02, 0.55], "O61": [10.37, 9.65, 3.44], "O63": [4.14, 1.81, 6.61], "O68": [1.72, 4.14, 10.36], "O69": [4.42, 8.26, 11.22], "O72": [1.48, 9.36, 11.14], "O73": [3.04, 7.74, 4.77], "O74": [5.79, 4.8, 1.0], "O76": [4.39, 4.32, 6.05], "O77": [9.93, 10.79, 1.03], "O79": [9.05, 3.78, 3.75], "O80": [2.91, 8.71, 8.77], "O81": [6.84, 2.27, 3.62], "O82": [2.78, 9.27, 2.27], "O86": [6.98, 4.09, 5.39], "O87": [0.6, 8.52, 4.59], "O88": [1.22, 1.08, 10.63], "O89": [4.0, 6.48, 1.93], "Si91": [7.27, 1.39, 2.37], "Si92": [7.89, 3.03, 4.59], "Si93": [0.56, 7.99, 11.0], "Si94": [2.79, 0.95, 6.38], "Si99": [9.76, 10.91, 2.65], "Si102": [1.89, 7.42, 8.43], "Si103": [4.48, 3.24, 7.25], "Si104": [5.35, 5.67, 2.29], "Si105": [2.96, 10.96, 1.99], "Si106": [2.98, 4.7, 9.56], "Si107": [1.57, 7.39, 5.27], "Gd108": [0.06, 0.03, 0.49]}}]}